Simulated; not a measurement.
{"formula": "Ce6IrBr10", "space_group": "P-1", "property": "relaxed structure and formation energy", "method": {"name": "r²SCAN+U (U = 1 eV on Ce)", "program": "dft", "known_error": "On oxides and halides of Ce and uranium in our tests, it missed measured formation enthalpies by 0.04 eV per atom on average."}, "notes": ["The values with spin–orbit coupling rest on a further run, with no atom moved and the spins started along c. All the others leave it out.", "The hull is built from a list of measured and predicted phases of these elements, in the same method. Most of those were relaxed by a learned potential and then loosely by DFT, which in a few left the potential's cell as it was.", "The energies of the metals with a U, and of O₂, F₂ and Cl₂, each have a shift that is fitted to measured formation enthalpies.", "A label such as Ce1 counts that element's sites, in the structure's order.", "The formation energy is relative to Ce's fitted energy, fcc Ir and solid Br₂.", "Our list of phases has no other structure of this formula, so none was compared.", "The electrons with a U may settle in several states, and this is the lowest that a search found in this cell. The moment on Ce is the spin alone, without the orbital moment, which opposes the spin and is usually larger.", "Its gap is called direct or indirect in the zone of the magnetic cell, which is twice as large as the crystal's primitive cell and folds its bands.", "The formation energy isn't corrected for spin–orbit coupling.", "In our tests on UO₂, CeO₂ and CeF₃, the gap in r²SCAN+U was about 1 to 3 eV too narrow (against the measured gaps in Chen and Kaltsoyannis, J. Phys. Chem. C 126, 11426, 2022; Lukens et al., Chemical Science, 2023; and Itoh et al., Journal of Luminescence, 2009).", "r²SCAN+U can choose the wrong magnetic order, or give one to a crystal that really has none."], "caution": "Some of these results are doubtful; see the notes after them.", "structure": {"cell": {"a": 7.739, "b": 9.447, "c": 9.681, "alpha": 110.37, "beta": 106.95, "gamma": 97.23}, "sites": [["Ce", "2i", 0.0228, 0.8906, 0.6873], ["Ce", "2i", 0.125, 0.761, 0.0465], ["Ce", "2i", 0.377, 0.1999, 0.149], ["Ir", "1a", 0, 0, 0], ["Br", "2i", 0.0899, 0.8337, 0.3677], ["Br", "2i", 0.1932, 0.6344, 0.7351], ["Br", "2i", 0.2558, 0.4648, 0.0829], ["Br", "2i", 0.3712, 0.2858, 0.4694], ["Br", "2i", 0.4494, 0.0759, 0.8263]], "relaxed_in": "r²SCAN+U (U = 1 eV on Ce)", "before_relaxation": {"source": "a guess, made by putting other elements into another crystal's structure, and relaxing or resizing it with learned potentials", "space_group": "P-1", "cell": {"a": 7.706, "b": 9.555, "c": 9.596, "alpha": 109.04, "beta": 106.38, "gamma": 96.83}, "sites": [["Ce", "2i", 0.0317, 0.9002, 0.6988], ["Ce", "2i", 0.1272, 0.7588, 0.0508], ["Ce", "2i", 0.3793, 0.1947, 0.1479], ["Ir", "1a", 0, 0, 0], ["Br", "2i", 0.099, 0.8342, 0.3753], ["Br", "2i", 0.2011, 0.6381, 0.7421], ["Br", "2i", 0.2523, 0.4649, 0.0925], ["Br", "2i", 0.3495, 0.2894, 0.4623], ["Br", "2i", 0.4505, 0.0838, 0.8252]]}}, "values": {"formation_energy_eV_per_atom": -1.973, "energy_above_hull_meV_per_atom": 0, "band_gap_eV": 0.37, "gap_is_direct": false, "least_direct_gap_eV": 0.39, "density_g_per_cm3": 4.96, "volume_Å3_per_atom": 36.11, "magnetic_order": "antiferromagnetic", "kind_of_order_is_decided_in_this_method": false, "net_moment_μB_per_formula_unit": 0.0, "band_gap_with_spin_orbit_eV": 0.34, "dimensions_of_bonding": 3, "is_polar": false, "nearest_neighbours_Å": {"Ce–Ir": 2.69, "Ce–Br": 2.94}, "neighbours": {"Ce1, Ce2 and Ce3": "1 Ir at 2.69 to 2.91 Å and 5 Br at 2.94 to 3.19 Å", "Ir": "6 Ce (2 at 2.69, 2 at 2.90 and 2 at 2.91 Å) [octahedron, angles 87 to 93°]", "Br1, Br2 and Br3": "3 Ce at 2.98 to 3.19 Å", "Br4": "2 Ce at 2.94 Å (86° apart)", "Br5": "4 Ce (2 at 3.13 and 2 at 3.18 Å)"}, "shortest_distances_of_other_pairs_Å": {"Ce–Ce": 3.92}, "lowest_mixture_of_other_formulas": [{"formula": "Ce2Br5", "space_group": "P2_1/m", "share_of_atoms": 0.412, "formation_energy_eV_per_atom": -2.192, "structure_is_from": "the Materials Project"}, {"formula": "Ce3IrBr3", "space_group": "I4_132", "share_of_atoms": 0.412, "formation_energy_eV_per_atom": -1.708, "structure_is_by_analogy": true}, {"formula": "CeBr2", "space_group": "P6_3/mmc", "share_of_atoms": 0.176, "formation_energy_eV_per_atom": -2.057, "structure_is_by_analogy": true}], "energy_above_that_mixture_meV_per_atom": -4}, "notes_on_the_results": {"notes": ["DFT reaches this structure both by itself and after a learned potential has taken the relaxation's first steps. No distortion of lower symmetry was looked for, except any that an order of spins or orbitals brings, so the crystal may be unstable against one.", "Through its 5 Br, Ce1 shares edges with 2 Ce, and corners with 6 Ce (Ce–Br–Ce 81 to 177°). Through its 5 Br, Ce2 shares edges with 2 Ce, and corners with 7 Ce (Ce–Br–Ce 79 to 177°). Through its 5 Br, Ce3 shares edges with 3 Ce, and corners with 5 Ce (Ce–Br–Ce 79 to 174°). That count leaves out Ir.", "The magnetic order is undecided, since the lowest states are too close to rank with confidence.", "Occupations of the f shells' natural orbitals, out of 1 for each spin, with U = 1 eV on Ce: Ce1, majority 1.00, 0.05, 0.04, 0.02, 0.01 × 2, 0.00 and minority 0.02, 0.01 × 4, 0.00 × 2; Ce2, majority 0.99, 0.04 × 2, 0.03, 0.01 × 3 and minority 0.02 × 3, 0.01 × 2, 0.00 × 2; Ce3, majority 1.00, 0.06, 0.04, 0.02, 0.01 × 2, 0.00 and minority 0.03, 0.01 × 4, 0.00 × 2.", "Spin–orbit coupling changes the gap by at most a third, and on average narrows the direct gaps by under a third of the least one, so the bands are taken not to be inverted by it. Its band edges weren't searched for again with spin–orbit coupling, so its gap with that may be too wide."]}, "run_times": {"relaxation_and_ground_state": ["The learned potential PET-MAD, first guess at the structure, which DFT may not use (17 atoms): 16 s on 4 vCPUs (AMD EPYC).", "r²SCAN+U single point, with its SCF unconverged, 5 runs: from 2.7 min (17 atoms, 36 k-points, light settings) to 39 min (34 atoms, 18 k-points, spin-polarised, light settings) on 16 vCPUs, summing to 65 min.", "r²SCAN+U single point, 58 runs: from 51 s (17 atoms, 36 k-points, spin-polarised, light settings) to 55 min (34 atoms, 18 k-points, spin-polarised, light settings) on 16 vCPUs, summing to 6.8 h.", "r²SCAN+U single point (34 atoms, 32 k-points, spin-polarised): 81 min on 32 vCPUs (Intel Xeon).", "r²SCAN+U search for the lowest filling of the orbitals, 2 runs (17 atoms, 8 k-points, spin-polarised, light settings): 25 to 39 min each on 4 vCPUs (Intel Xeon).", "r²SCAN+U search for the lowest filling of the orbitals (34 atoms, 4 k-points, spin-polarised, light settings): 8.1 min on 16 vCPUs (Intel Xeon).", "r²SCAN+U relaxation, with its SCF unconverged, 4 runs (spin-polarised): from 11 min (17 atoms, 36 k-points, 3 steps) to 35 min (34 atoms, 40 k-points) on 16 vCPUs (Intel Xeon), summing to 86 min.", "r²SCAN+U relaxation, 3 runs (17 atoms, spin-polarised): from 7.3 min (18 k-points, 6 steps) to 66 min (36 k-points, 11 steps) on 16 vCPUs (Intel Xeon), summing to 85 min.", "r²SCAN+U relaxation, 4 runs (spin-polarised): from 35 min (17 atoms, 36 k-points, 8 steps) to 2.7 h (34 atoms, 18 k-points, 8 steps) on 32 vCPUs (Intel Xeon), summing to 6.0 h.", "r²SCAN+U single point, stopped by an error (34 atoms, 18 k-points, spin-polarised, light settings): 38 min on 16 vCPUs (Intel Xeon).", "r²SCAN+U single point with band energies, with its SCF unconverged, 3 runs (34 atoms, 40 k-points, spin-polarised): from 36 min (bands at 15 k-points) to 57 min (bands at 81 k-points) on 16 vCPUs (Intel Xeon), summing to 2.2 h.", "r²SCAN+U single point with band energies, 4 runs (34 atoms, spin-polarised): from 12 min (12 k-points, bands at 12 k-points) to 26 min (40 k-points, bands at 82 k-points) on 16 vCPUs (Intel Xeon), summing to 72 min.", "r²SCAN+U+SOC single point with band energies (34 atoms, 12 k-points, bands at 12 k-points): 34 min on 32 vCPUs (Intel Xeon).", "Together these used 497 vCPU-hours."]}}